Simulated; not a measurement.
{"material": "amorphous SiO₂/largely crystalline HfO₂ with an oxide layer of 75% Li and 25% Ca", "family": "dipole layers between amorphous silica and largely crystalline hafnia", "design": {"dopant": "Li", "codopant": "Ca", "share": 25}, "added_cations_1e14_per_cm2": {"Ca": 1.81, "Li": 5.44}, "method": "Learned potentials made this structure. NEP89 quenched the two films, and PET-MAD relaxed them, and then, with every mass set to 25 u, melted the middle of the stack at 5000 K, held it at 3200 K for 4.5 ps, cooled it to 1400 K in 9 ps and then to 100 K, and relaxed it. r²SCAN at 500 eV (PAW, Γ point, dipole correction) then relaxed it for up to 12 steps, towards 0.12 eV/Å. Atoms tagged 0 stayed where the potentials put them, and those tagged 2 moved as one body. The undoped stacks' and crystalline oxides' values were calculated beforehand in the DFT code, with the same PAW files. A threshold shift is the vacuum step of a blank, which is the same stack with a layer of HfO₂, less this stack's.", "check_against_measurements": "This method missed its check: for six elements, differences between mean shifts were 0.32 V off, where 0.25 was allowed and predicting no change gives 0.44. That supports a large change's direction, and not its size. The other quantities are unchecked. No measured shift was compared for Ca. No measured shift was compared for Li.", "limits": "There is no silicon channel, gate metal or fixed charge, and the layer was put at the interface by hand. The potentials have no explicit long-range electrostatics. PET-MAD's energies favour large dipoles more than r²SCAN's do, so it probably exaggerates differences between layers. The slab's free faces can set its gap. The melt's height is fixed by an assumed volume for each oxide, which the added thickness mostly repeats.", "note": "This is one small glass. Its step scatters from glass to glass by 0.6 to 1.2 V, depending on the layer, so only the mean of many is a prediction. A state's shares are as the DFT code divides it among the atoms, and another division would give other shares.", "zero_of_the_shifts": "The blank only adds HfO₂ to HfO₂, which should shift nothing, yet its vacuum step lies 0.26 ± 0.05 V from that of the stack with no layer, for an unknown cause. So the zero of these shifts is unsure by about that much, and those from the blank were mostly more negative than the measured ones.", "threshold_shift_of_all_cells_V": {"mean": -0.872, "standard_error": 0.086, "cells": 127, "mean_from_the_stack_with_no_layer": -0.613}, "r2SCAN": {"vacuum_step_hafnia_less_silica_eV": -0.661, "slab_gap_eV": 4.173, "highest_filled_state_shares": {"O": 0.93, "Si": 0.01, "Hf": 0.04, "Li": 0.01, "Ca": 0.02}, "lowest_empty_state_shares": {"O": 0.52, "Si": 0.05, "Hf": 0.34, "Li": 0.04, "Ca": 0.05}, "threshold_shift_V": -0.087, "largest_force_left_eV_per_angstrom": 0.098, "dopants": {"Ca": {"effective_coordination_number": 4.9, "oxygen_bond_angstrom": 2.389, "share_of_its_oxygens_on_Si": 0.08, "share_of_its_oxygens_on_Hf": 0.92}, "Li": {"effective_coordination_number": 3.04, "oxygen_bond_angstrom": 1.976, "share_of_its_oxygens_on_Si": 0.45, "share_of_its_oxygens_on_Hf": 0.65}}, "Si_O_Si_bridges": 46, "oxygens_on_one_Si": 5, "O_O_bonds": 0}, "structure_from_the_learned_potentials": {"cell_angstrom": [10.5, 10.5, 28.0], "elements": "O Si Si O Si Si O O O O O O O O Si Si O Si O O Si O Si O O O O O O O O O Si Si Si Si O Si O O O O O O O O O Si Si Si O O Si O Si Si Si O O Si O Si O O O O O O O O Si O O O O Hf O Hf Hf O O Hf O O Hf O O O O O O O O O Hf O O O O Hf Hf O Hf Hf Hf O O Hf O Hf O O Hf Hf Hf O Hf O Hf Hf O Hf O O O O O O O O O O O O Hf O O Hf O O Hf Hf O O O Li Ca Li O Li Li O Li Li Ca O O", "tags": "0011110101001001111010101000011110000011100111111000010001011110000010012121122121112112222211121212122112222122222112121111111221211112222112121111111111111", "positions_angstrom": [[3.792, 8.636, 7.843], [7.759, 6.128, 6.11], [9.216, 0.992, 9.424], [4.951, 9.512, 12.363], [10.369, 8.773, 9.022], [0.984, 8.926, 11.917], [2.529, 9.743, 5.914], [3.936, 5.154, 10.034], [0.84, 8.974, 7.718], [9.669, 7.319, 9.181], [9.82, 1.981, 8.246], [0.315, 0.647, 6.226], [0.754, 9.001, 10.318], [5.934, 2.507, 5.82], [5.158, 8.145, 8.585], [6.357, 10.245, 11.856], [7.822, 3.43, 12.096], [3.272, 0.952, 9.258], [6.592, 1.083, 12.858], [5.305, 6.587, 8.202], [0.206, 1.404, 12.039], [7.894, 6.068, 7.721], [4.571, 5.035, 11.552], [7.062, 10.428, 5.774], [6.251, 3.098, 9.911], [6.581, 5.103, 5.662], [7.075, 1.338, 7.972], [5.059, 8.904, 5.537], [7.426, 7.683, 5.701], [4.846, 8.166, 10.2], [2.576, 8.473, 12.02], [5.839, 0.32, 10.43], [7.282, 4.098, 10.693], [0.003, 4.905, 6.249], [1.467, 10.311, 6.999], [2.9, 5.617, 6.043], [6.392, 8.9, 7.842], [5.436, 4.038, 6.128], [3.966, 3.567, 12.119], [4.446, 6.073, 12.74], [7.921, 1.422, 10.198], [0.161, 3.307, 6.096], [8.515, 2.015, 5.923], [6.207, 5.21, 11.208], [0.954, 0.022, 12.414], [10.454, 1.339, 10.448], [2.732, 2.146, 10.275], [7.892, 2.153, 13.087], [6.259, 1.525, 9.376], [7.073, 1.446, 6.354], [10.377, 5.223, 7.848], [4.625, 1.343, 8.552], [3.629, 8.592, 6.208], [8.531, 4.858, 9.886], [6.535, 8.962, 6.203], [9.963, 1.967, 6.626], [4.356, 5.309, 8.467], [3.233, 1.264, 12.969], [9.2, 5.596, 5.528], [2.811, 2.402, 11.918], [3.23, 10.167, 10.215], [3.868, 9.074, 11.211], [9.256, 9.956, 8.923], [1.372, 5.433, 5.575], [4.016, 4.548, 5.456], [2.956, 5.472, 7.669], [5.168, 4.098, 7.743], [2.117, 0.875, 8.073], [9.354, 1.473, 12.899], [3.246, 7.139, 5.636], [9.157, 5.873, 8.701], [7.554, 9.213, 11.973], [4.376, 7.526, 22.544], [2.653, 3.569, 16.915], [0.878, 10.34, 22.499], [5.942, 10.424, 18.445], [6.534, 1.605, 17.285], [0.878, 3.72, 21.009], [4.378, 8.972, 21.022], [9.798, 4.298, 16.637], [6.13, 5.135, 20.527], [2.643, 5.098, 18.38], [8.002, 9.859, 14.726], [1.2, 1.171, 18.275], [4.377, 3.719, 21.011], [4.212, 1.152, 18.322], [1.211, 2.68, 12.246], [6.13, 10.385, 20.537], [0.877, 5.086, 22.484], [7.875, 10.34, 22.498], [7.88, 5.087, 22.484], [2.628, 5.134, 20.528], [7.843, 4.349, 18.748], [0.915, 9.385, 14.663], [4.517, 2.685, 17.045], [7.875, 2.282, 22.54], [1.012, 1.616, 15.379], [7.875, 7.527, 22.542], [4.746, 1.486, 15.303], [6.127, 6.382, 22.114], [8.012, 8.249, 16.858], [4.376, 2.28, 22.542], [0.878, 8.974, 21.024], [0.595, 2.716, 17.046], [2.222, 0.238, 14.721], [2.628, 2.605, 20.727], [9.628, 7.859, 20.732], [7.878, 8.973, 21.023], [9.626, 10.386, 20.542], [5.968, 5.358, 18.214], [6.127, 7.859, 20.731], [2.627, 10.386, 20.54], [9.627, 6.38, 22.114], [9.626, 1.138, 22.123], [2.627, 6.382, 22.114], [7.2, 6.906, 13.628], [9.743, 5.325, 18.392], [0.878, 2.282, 22.538], [9.862, 0.098, 18.469], [6.127, 1.134, 22.121], [0.943, 9.179, 18.87], [2.681, 10.258, 18.397], [4.404, 9.178, 18.925], [9.36, 1.768, 17.53], [1.128, 6.211, 17.799], [5.684, 4.242, 16.528], [9.638, 9.582, 16.843], [9.626, 2.607, 20.728], [4.382, 10.338, 22.496], [4.165, 6.272, 18.053], [4.378, 5.086, 22.484], [9.003, 7.09, 18.115], [2.76, 9.883, 16.455], [0.81, 3.872, 18.894], [8.575, 8.273, 13.591], [9.628, 5.134, 20.526], [6.126, 2.606, 20.728], [7.876, 3.721, 21.009], [2.628, 7.86, 20.732], [4.496, 3.83, 18.865], [6.632, 0.739, 15.459], [2.627, 1.137, 22.122], [7.853, 9.553, 18.809], [0.878, 7.526, 22.543], [10.318, 8.038, 12.547], [4.811, 2.039, 13.502], [0.786, 8.091, 16.537], [9.902, 0.066, 15.241], [7.651, 2.397, 14.659], [6.124, 7.064, 12.114], [9.072, 5.541, 15.396], [6.65, 6.712, 16.862], [1.007, 2.464, 9.255], [7.981, 3.005, 17.297], [5.593, 6.068, 14.896], [9.189, 7.408, 15.378], [6.281, 9.569, 16.652]]}, "structure_after_r2SCAN": {"cell_angstrom": [10.5, 10.5, 28.0], "elements": "O Si Si O Si Si O O O O O O O O Si Si O Si O O Si O Si O O O O O O O O O Si Si Si Si O Si O O O O O O O O O Si Si Si O O Si O Si Si Si O O Si O Si O O O O O O O O Si O O O O Hf O Hf Hf O O Hf O O Hf O O O O O O O O O Hf O O O O Hf Hf O Hf Hf Hf O O Hf O Hf O O Hf Hf Hf O Hf O Hf Hf O Hf O O O O O O O O O O O O Hf O O Hf O O Hf Hf O O O Li Ca Li O Li Li O Li Li Ca O O", "tags": "0011110101001001111010101000011110000011100111111000010001011110000010012121122121112112222211121212122112222122222112121111111221211112222112121111111111111", "positions_angstrom": [[3.792, 8.636, 7.843], [7.759, 6.128, 6.11], [9.3, 1.047, 9.49], [5.125, 9.562, 12.373], [10.457, 8.745, 9.077], [1.191, 8.959, 11.9], [2.529, 9.743, 5.914], [3.973, 5.218, 10.043], [0.84, 8.974, 7.718], [9.662, 7.33, 9.17], [9.82, 1.981, 8.246], [0.315, 0.647, 6.226], [0.974, 8.827, 10.285], [5.934, 2.507, 5.82], [5.158, 8.145, 8.585], [6.508, 10.309, 11.821], [7.928, 3.491, 12.036], [3.278, 0.967, 9.258], [6.8, 1.137, 12.833], [5.305, 6.587, 8.202], [0.402, 1.499, 11.988], [7.894, 6.068, 7.721], [4.665, 5.151, 11.544], [7.062, 10.428, 5.774], [6.27, 3.123, 9.9], [6.581, 5.103, 5.662], [7.075, 1.338, 7.972], [5.059, 8.904, 5.537], [7.426, 7.683, 5.701], [4.933, 8.217, 10.196], [2.766, 8.499, 12.042], [5.884, 0.375, 10.438], [7.324, 4.12, 10.653], [0.003, 4.905, 6.249], [1.467, 10.311, 6.999], [2.9, 5.617, 6.043], [6.392, 8.9, 7.842], [5.436, 4.038, 6.128], [4.1, 3.67, 12.09], [4.588, 6.198, 12.723], [7.966, 1.46, 10.2], [0.161, 3.307, 6.096], [8.515, 2.015, 5.923], [6.292, 5.271, 11.157], [1.086, 0.08, 12.175], [10.537, 1.586, 10.424], [2.798, 2.224, 10.225], [8.1, 2.23, 13.014], [6.263, 1.554, 9.361], [7.073, 1.446, 6.354], [10.377, 5.223, 7.848], [4.625, 1.343, 8.552], [3.629, 8.592, 6.208], [8.579, 4.848, 9.858], [6.535, 8.962, 6.203], [9.963, 1.967, 6.626], [4.356, 5.309, 8.467], [3.526, 1.327, 12.816], [9.2, 5.596, 5.528], [2.982, 2.488, 11.854], [3.306, 10.215, 10.25], [4.013, 9.137, 11.23], [9.399, 9.983, 9.113], [1.372, 5.433, 5.575], [4.016, 4.548, 5.456], [2.956, 5.472, 7.669], [5.168, 4.098, 7.743], [2.117, 0.875, 8.073], [9.564, 1.56, 12.865], [3.246, 7.139, 5.636], [9.157, 5.873, 8.701], [7.714, 9.29, 11.88], [4.943, 7.87, 22.374], [3.19, 3.848, 16.732], [1.445, 10.685, 22.33], [6.462, 10.706, 18.304], [6.99, 1.799, 17.055], [1.445, 4.065, 20.84], [4.945, 9.316, 20.852], [10.326, 4.612, 16.454], [6.697, 5.48, 20.358], [3.196, 5.392, 18.162], [8.328, 9.993, 14.599], [1.748, 1.459, 18.065], [4.944, 4.064, 20.842], [4.732, 1.445, 18.195], [1.415, 2.746, 12.277], [6.697, 10.73, 20.368], [1.444, 5.43, 22.314], [8.442, 10.684, 22.329], [8.447, 5.431, 22.315], [3.195, 5.478, 20.359], [8.403, 4.628, 18.582], [1.514, 9.615, 14.451], [5.025, 2.949, 16.91], [8.442, 2.626, 22.37], [1.514, 1.846, 15.254], [8.442, 7.871, 22.373], [5.012, 1.657, 15.184], [6.694, 6.726, 21.944], [8.533, 8.544, 16.748], [4.942, 2.624, 22.373], [1.445, 9.318, 20.855], [1.102, 3.007, 16.873], [2.786, 0.486, 14.679], [3.195, 2.95, 20.557], [10.195, 8.204, 20.563], [8.444, 9.317, 20.853], [10.193, 10.73, 20.373], [6.565, 5.569, 18.072], [6.694, 8.203, 20.562], [3.194, 10.731, 20.37], [10.194, 6.725, 21.945], [10.193, 1.483, 21.954], [3.194, 6.726, 21.944], [7.368, 7.021, 13.676], [10.31, 5.627, 18.211], [1.444, 2.626, 22.369], [10.402, 0.399, 18.28], [6.694, 1.479, 21.951], [1.474, 9.485, 18.714], [3.202, 10.532, 18.248], [4.944, 9.463, 18.777], [9.88, 2.108, 17.444], [1.691, 6.508, 17.621], [6.321, 4.416, 16.411], [10.151, 9.907, 16.628], [10.193, 2.951, 20.559], [4.948, 10.682, 22.326], [4.713, 6.43, 17.474], [4.945, 5.43, 22.315], [9.646, 7.424, 17.94], [3.3, 10.029, 16.352], [1.372, 4.184, 18.709], [8.756, 8.363, 13.495], [10.195, 5.478, 20.357], [6.692, 2.951, 20.558], [8.443, 4.066, 20.84], [3.195, 8.204, 20.562], [5.028, 4.155, 18.709], [6.918, 0.844, 15.289], [3.194, 1.481, 21.952], [8.4, 9.855, 18.638], [1.444, 7.871, 22.374], [10.522, 8.098, 12.551], [5.044, 2.265, 13.378], [1.257, 8.339, 16.341], [10.395, 0.217, 14.947], [7.915, 2.518, 14.575], [6.282, 7.057, 12.179], [9.313, 5.798, 15.316], [7.258, 6.941, 16.809], [1.058, 2.585, 9.174], [8.444, 3.247, 17.032], [5.744, 6.41, 15.104], [9.585, 7.656, 15.228], [6.697, 9.745, 16.557]]}, "run_times": ["melt and quench of 2 cells with the learned potential PET-MAD, 64 runs (157 atoms): 1,968 to 5,883 s each on 4 vCPUs (AMD EPYC, Intel Xeon).", "r²SCAN relaxation, 127 runs (157 atoms): 94 to 970 s each on 16 vCPUs (AMD EPYC, Intel Xeon).", "HSE06 single point, 4 runs (157 atoms): 369 to 795 s each on 16 vCPUs (AMD EPYC, Intel Xeon)."]}